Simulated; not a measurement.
{"formula": "Ag3(AsO4)2", "space_group": "P1", "property": "magnetic ground state among collinear orders", "method": {"name": "r²SCAN", "program": "dft", "known_error": "On insulators without a U in our tests, it told rightly whether a magnet has a net moment or is an antiferromagnet in 124 of 135, missed measured ordered moments by 0.4 μB on average, and gave an order to 9 of 22 that really have none. Its competing phases and elements may have used any of our builds. Put on one zero, their energies agreed within 0.13 meV per atom in nine of ten, but about one magnetic run in fifty ended in another state."}, "notes": ["The moments are spins alone, and a site's is that within a sphere whose radius is about 0.4 of its atom's shortest bond.", "A label such as Ag2 counts that element's sites, in the structure's order."], "caution": "Some of these results are doubtful; see the notes after them.", "values": {"magnetic_order": "ferrimagnetic", "kind_of_order_is_decided_in_this_method": true, "net_moment_μB_per_formula_unit": 1.0, "magnetisation_T": 0.058, "site_moments_μB": {"Ag2": 0.41, "Ag1": 0.34, "Ag3": -0.3, "O4": 0.13, "O1": 0.1, "O3": 0.18, "O6": 0.11}, "list_of_orders": [{"order": "spins opposed in all of the Ag–Ag pairs at 3.60 Å, 2/3 at 3.63 Å, 2/3 at 5.30 Å and 2/3 at 5.32 Å", "energy_meV_per_magnetic_atom": -12.4}, {"order": "spins opposed in 2/3 of the Ag–Ag pairs at 3.60 Å, 2/3 at 3.63 Å, none at 5.30 Å and 2/3 at 5.32 Å", "energy_meV_per_magnetic_atom": -10.6}, {"order": "spins opposed in 2/3 of the Ag–Ag pairs at 3.60 Å, 2/3 at 3.63 Å, 2/3 at 5.30 Å and none at 5.32 Å", "energy_meV_per_magnetic_atom": -9.7}, {"order": "the ground state's order (spins opposed in 2/3 of the Ag–Ag pairs at 3.60 Å, 2/3 at 3.63 Å, 2/3 at 5.30 Å and 2/3 at 5.32 Å)", "energy_meV_per_magnetic_atom": -9.3}, {"order": "parallel spins (0.5 μB on Ag)", "energy_meV_per_magnetic_atom": 0}]}, "structure": {"cell": {"a": 5.747, "b": 5.919, "c": 5.991, "alpha": 93.48, "beta": 92.66, "gamma": 94.04}, "sites": [["Ag", "1a", 0, 0, 0], ["Ag", "1a", 0.2471, 0.498, 0.8554], ["Ag", "1a", 0.5368, 0.3061, 0.3469], ["As", "1a", 0.0194, 0.4906, 0.3498], ["As", "1a", 0.4885, 0.9954, 0.8379], ["O", "1a", 0.1635, 0.6516, 0.1699], ["O", "1a", 0.2289, 0.3699, 0.512], ["O", "1a", 0.2395, 0.8348, 0.739], ["O", "1a", 0.3398, 0.1864, 0.0182], ["O", "1a", 0.6438, 0.1478, 0.6695], ["O", "1a", 0.6567, 0.8373, 0.9934], ["O", "1a", 0.8155, 0.6024, 0.4977], ["O", "1a", 0.8583, 0.2631, 0.2013]], "relaxed_in": "r²SCAN", "starting_structure": "a calculated one from the Alexandria database"}, "ground_state": {"method": "r²SCAN", "program": "dft", "energy_above_hull_meV_per_atom": 115}, "notes_on_the_results": {"notes": ["By their coarse meshes of k-points, the list's energies can be several meV off.", "The crystal's relaxation moved far from the starting structure.", "The crystal's relaxation began in space group R3 with 13 atoms in the primitive cell, and didn't keep that symmetry.", "Another structure of this formula, one built by analogy with a form of Cu₃As₂O₈, in space group P2_1/c, lies 75 meV per atom below the crystal.", "Spins are parallel out to 3.46 Å, and opposed in all of the Ag2–Ag3 pairs at 3.60 Å and in all at 3.70 Å.", "This is the lowest state found from 15 collinear starts. The list's distances and energies, per Ag, are from rougher runs with fewer k-points, on the structure relaxed from parallel spins. With the two compared states relaxed and with the full k-points, this state lies 29 meV per Ag below parallel spins. The order that is lowest in the list ends 5.3 meV per Ag above this one. The list leaves out further states, from −8.4 up.", "This order ends lower than in the list, after a relaxation that strains the crystal by up to 6.6% and shifts atoms by up to 0.53 Å.", "This order's structure is far from that of the state with which it's compared, and no relaxation from it ended with parallel spins, so their difference needn't be a coupling of the spins.", "Without a U, the gap in r²SCAN of a compound with moments on an open d shell can be several times too narrow."]}}